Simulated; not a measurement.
{"property": "core-level binding energies and their shifts (XPS)", "surface": "bare cubic TaN(100), distorted", "species": "SiF4 (silicon tetrafluoride), adsorbed whole. 3 of its F are each bonded to 1 Ta of the surface; its Si is bonded to 1 N and 1 Ta of the surface.", "series": ["Core levels after adsorption of the compounds SiX4 on bare cubic TaN(100), distorted, changing the ligands", "Core levels after adsorption of the compounds MF4 on bare cubic TaN(100), distorted, changing the central atom M"], "slab": "The slab was cut from the bulk crystal, with 3 atomic layers. The lowest is held at the bulk's places. The best arrangements from annealing with the learned potential PET-MAD-S were at most 0.01 eV lower in DFT. Here its cell has 48 Ta, 48 N, Si and 4 F in all, on 1.54 nm², which makes 0.65 of the added species per nm². Real cubic TaN has vacancies. This perfect, thin slab distorts, which lifts one top N in four and lowers the energy by about 0.17 eV for each top Ta. That pattern is this cell's, not a measured one, and an adsorbate can change it. The clean face is metastable, as a rearranged form of a slab of 64 atoms lies about 0.9 eV lower in r²SCAN+rVV10.", "definition": "A binding energy is the energy that takes one electron out of that atom's core shell, with the other electrons relaxed and the nuclei held, as in the main line of an X-ray photoelectron spectrum (XPS). It counts from the Fermi level. For a shift from a gas, the clean face's work function is added. A shift is this line less the other, so that a positive one is a higher binding energy. Its initial-state part is the change in the depth of the shell's Kohn–Sham level without a hole, and its final-state part is the rest, which is negative where the hole is better screened. Satellites, multiplets and vibrations are left out.", "method": "Plane-wave PAW DFT in VASP 6.6.1, in r²SCAN, RPBE and PBEsol, all on that one structure, with a cutoff of 450 eV, real-space projectors, Gaussian smearing of 0.15 eV, a Γ-centred 3×3 mesh, and the Coulomb kernel cut off across the vacuum. The PAW files are Ta_pv, N_GW, Si_GW and F. Each energy is the difference of two self-consistent total energies, with and without the hole (ΔSCF). The hole is spherical and has no spin, and the rest of the core is frozen. The runs have no spin. The electron goes to the Fermi level. Our own classical correction, for a charge and its mirror image with the calculated dipole, takes out the repulsion of the hole's periodic images. Charges are Bader's, from critic2, and count the hole's own. They're only a rough guide to a shift, since a hole makes its atom's basin swell, and the border between two atoms of one element moves easily. So a species' gain of Bader electrons overstates what the hole draws from the slab, most of all where its atom is bonded to the surface. A bond here is a distance within about 0.4 Å of the sum of two covalent radii.", "scale": "The calculation gives only differences, so each functional is made to match one measured line of each element, which no shift depends on: Si 2p3/2 at 107.1 eV in SiH4 gas (our estimate from the 107.3 eV that Ozaki et al., 2016 give for Si 2p, which we take for the doublet's centre); F 1s at 694.31 eV in HF gas (as given by Beach, 1985); Ta 4f7/2 at 21.6 eV from the Fermi level in tantalum (as given by the X-Ray Data Booklet); N 1s at 405.52 eV in NH3 gas (as given by Jana and Herbert, 2023).", "known_errors": "Our lab check was on faces of metals, clean and with atoms or small molecules. r²SCAN missed 19 measured shifts of the substrate's own top atoms by 0.07 eV on average, or 20% of their mean size (RPBE by 0.06 eV and PBEsol by 0.06 eV), and by 0.1 at most, and had the right sign in 15 of the 15 of 0.2 eV or more. It missed 34 binding energies by 0.20 eV on average, or 0.05% (RPBE by 0.26 eV and PBEsol by 0.27 eV), and by 0.7 at most. In a change of those from one species or surface to another it missed by 0.29 eV, or 23% of the changes' mean size. That met our own marks. It had no case like this one, with such a species on this sort of substrate, so these values' errors may be larger. The scale of Ta is set in a metallic crystal, and carries over to other materials less well. On such scales r²SCAN's binding energies of gases were off from measurements by -0.1 to +0.1 eV for Sn, -1.2 to -0.3 eV for Ti, -1.1 to -0.3 eV for Cr, +0.3 to +0.4 eV for Fe and +0.2 to +0.9 eV for Co (at most 0.3%), and no other element was tested. A distance between such a line and another element's has that error too, and shifts between like compounds should be surer. On the molecules by which we chose the PAW files, r²SCAN's shifts differed on average from those of all-electron PySCF, whose whole core relaxes, by 0.18 eV for Si (7%; 6 molecules; 0.11 eV in the final-state part alone), 0.03 eV for F (3%; 8 molecules; 0.01 eV in the final-state part alone), 0.19 eV for Ta (6%; 3 molecules; 0.07 eV in the final-state part alone) and 0.04 eV for N (1%; 8 molecules; 0.02 eV in the final-state part alone). In tests on Al, Cu or Ru, a line moved by 0.02 eV on average and 0.07 at most with the holes twice as far apart, at the same coverage (6 holes, in PBEsol); by 0.01 eV on average and 0.02 at most with a finer k-mesh (6 holes, in PBEsol); by 0.04 eV on average and 0.14 at most with a cutoff of 600 eV and exact projectors (6 holes, in r²SCAN). At the top of a tall species the holes' distance moved one by 0.11 eV. No thicker slab of a metal was tested. No shift of a surface species from a free molecule was checked against measurements, and such a one also has the error of the face's vacuum level. The lines are for this coverage, and include the field of the species in the other cells. In three PBEsol tests outside metals, a quarter of the coverage moved a line by 0.14 to 0.37 eV, or 14 to 27% of the species' change to the vacuum level. A line also depends on its structure: bonds 0.02 Å shorter moved one molecule's Hf 4f by 0.22 eV.", "doubts_on_the_structure": ["It counts as whole, but has 1 Si–F bond stretched by over 18%, and so has gone part of the way to a reaction."], "substrate": {"about": "Its own lines are of a hole in a supercell of 128 atoms of the bulk crystal, at the slab's calculated lattice. The scales' crystals have lattices of their own, so even a pure metal's line can differ a little from the one that sets its scale.", "doubt": "Ta's levels in the clean slab's middle lie 0.8 eV higher than the bulk's, from the Fermi level in r²SCAN. So the slab is probably too thin, or too distorted, and its lines and shifts may be off by as much.", "binding_energy_eV": {"Ta 4f7/2": {"r²SCAN": 24.02, "RPBE": 23.92, "PBEsol": 23.89}, "N 1s": {"r²SCAN": 398.42, "RPBE": 398.45, "PBEsol": 398.64}}, "clean_face's_work_function_eV": {"r²SCAN": 3.28, "RPBE": 3.18, "PBEsol": 3.49}, "work_function_with_the_species_in_r²SCAN_eV": 4.06}, "lines": [{"line": "Si 2p3/2", "atom": "Si1", "which_is": "Si in SiF4, bonded to 4 F, and to N and Ta of the surface", "atoms_like_it_with_itself": 1, "bond_lengths_ang": {"F": [1.6, 1.78, 1.83, 1.85], "surface N": [2.2], "surface Ta": [2.69]}, "height_over_the_clean_face's_outermost_heavy_atom_ang": 1.5, "binding_energy_eV": {"r²SCAN": 102.65, "RPBE": 102.5, "PBEsol": 102.44}, "shifts": [{"from": "free SiF4's Si bonded to 4 F", "eV": {"r²SCAN": -5.95, "RPBE": -5.86, "PBEsol": -5.66}, "initial-state_part_in_r²SCAN_eV": -1.87, "final-state_part_in_r²SCAN_eV": -4.08}], "in_r²SCAN": {"bader_charge_without_and_with_the_hole_e": [2.21, 2.13], "species'_gain_of_bader_electrons_with_the_hole": 0.8, "correction_for_the_hole's_images_already_included_eV": -0.02}}, {"line": "F 1s", "atom": "F2", "which_is": "F in SiF4, bonded to Si, and to Ta of the surface", "atoms_like_it_with_itself": 3, "bond_lengths_ang": {"Si": [1.85], "surface Ta": [2.1]}, "height_over_the_clean_face's_outermost_heavy_atom_ang": 1.4, "binding_energy_eV": {"r²SCAN": 685.88, "RPBE": 685.72, "PBEsol": 685.79}, "shifts": [{"from": "free SiF4's F bonded to Si", "eV": {"r²SCAN": -5.41, "RPBE": -5.44, "PBEsol": -5.25}, "initial-state_part_in_r²SCAN_eV": -1.64, "final-state_part_in_r²SCAN_eV": -3.77}], "in_r²SCAN": {"bader_charge_without_and_with_the_hole_e": [-0.82, -0.07], "species'_gain_of_bader_electrons_with_the_hole": 0.47, "range_of_the_like_atoms'_initial-state_shifts_from_this_one_eV": [-0.04, 0.05], "correction_for_the_hole's_images_already_included_eV": -0.02}}, {"line": "F 1s", "atom": "F3", "which_is": "F in SiF4, bonded to Si", "atoms_like_it_with_itself": 1, "bond_lengths_ang": {"Si": [1.6]}, "height_over_the_clean_face's_outermost_heavy_atom_ang": 3.1, "binding_energy_eV": {"r²SCAN": 686.11, "RPBE": 685.98, "PBEsol": 685.99}, "shifts": [{"from": "free SiF4's F bonded to Si", "eV": {"r²SCAN": -5.19, "RPBE": -5.18, "PBEsol": -5.05}, "initial-state_part_in_r²SCAN_eV": -2.54, "final-state_part_in_r²SCAN_eV": -2.65}], "in_r²SCAN": {"bader_charge_without_and_with_the_hole_e": [-0.84, -0.05], "species'_gain_of_bader_electrons_with_the_hole": 0.53, "correction_for_the_hole's_images_already_included_eV": -0.11}}, {"line": "Ta 4f7/2", "atom": "Ta4", "which_is": "surface Ta bonded to 5 N, and to F of the species", "atoms_like_it_with_itself": 3, "bond_lengths_ang": {"N": [2.17, 2.17, 2.21, 2.22, 2.34], "species F": [2.12]}, "height_over_the_clean_face's_outermost_heavy_atom_ang": -0.7, "binding_energy_eV": {"r²SCAN": 24.06, "RPBE": 23.9, "PBEsol": 23.86}, "shifts": [{"from": "the substrate's own line", "eV": {"r²SCAN": 0.04, "RPBE": -0.01, "PBEsol": -0.03}, "initial-state_part_in_r²SCAN_eV": -0.13, "final-state_part_in_r²SCAN_eV": 0.17}], "in_r²SCAN": {"bader_charge_without_and_with_the_hole_e": [1.94, 1.46], "range_of_the_like_atoms'_initial-state_shifts_from_this_one_eV": [-0.03, 0.12], "correction_for_the_hole's_images_already_included_eV": 0.0}}, {"line": "N 1s", "atom": "N5", "which_is": "surface N bonded to 5 Ta, and to Si of the species", "atoms_like_it_with_itself": 1, "bond_lengths_ang": {"Ta": [2.15, 2.23, 2.26, 2.3, 2.34], "species Si": [2.2]}, "height_over_the_clean_face's_outermost_heavy_atom_ang": -0.7, "binding_energy_eV": {"r²SCAN": 397.33, "RPBE": 397.4, "PBEsol": 397.61}, "shifts": [{"from": "the substrate's own line", "eV": {"r²SCAN": -1.09, "RPBE": -1.05, "PBEsol": -1.03}, "initial-state_part_in_r²SCAN_eV": -1.12, "final-state_part_in_r²SCAN_eV": 0.03}], "in_r²SCAN": {"bader_charge_without_and_with_the_hole_e": [-1.76, -1.46], "correction_for_the_hole's_images_already_included_eV": 0.0}}, {"line": "Ta 4f7/2", "atom": "Ta6", "which_is": "surface Ta bonded to 5 N, and to Si of the species", "atoms_like_it_with_itself": 1, "bond_lengths_ang": {"N": [2.16, 2.21, 2.23, 2.32, 2.34], "species Si": [2.69]}, "height_over_the_clean_face's_outermost_heavy_atom_ang": -0.5, "binding_energy_eV": {"r²SCAN": 23.76, "RPBE": 23.6, "PBEsol": 23.56}, "shifts": [{"from": "the substrate's own line", "eV": {"r²SCAN": -0.26, "RPBE": -0.32, "PBEsol": -0.33}, "initial-state_part_in_r²SCAN_eV": -0.35, "final-state_part_in_r²SCAN_eV": 0.09}], "in_r²SCAN": {"bader_charge_without_and_with_the_hole_e": [1.76, 1.23], "correction_for_the_hole's_images_already_included_eV": 0.0}}], "agreement_of_the_functionals": {"shifts_whose_sign_they_agree_on": 5, "shifts_whose_sign_they_disagree_on": 0, "other_shifts_within_0.1_eV_of_zero_in_one_or_more": 1, "their_mean_span": "0.14 eV, or 5% of the shifts' mean size"}, "clean_face's_top_atoms'_binding_energies_in_r²SCAN_eV": ["N bonded to 5 Ta, 0.0 Å deep: 397.65", "Ta bonded to 5 N, 0.7 Å deep: 23.85", "N bonded to 5 Ta, 0.6 Å deep: 397.33"], "structure": {"about": "In Å, with z along the outward normal. The atoms with lines are numbered, and the rest of the species and the slab's nearest atoms follow.", "cell_ang": [[12.409, 0.0, 0.0], [0.0, 12.409, 0.0], [0.0, 0.0, 18.0]], "atoms": ["Si1 0.00 0.00 0.00", "F2 -1.07 -1.50 -0.08", "F3 -0.07 0.07 1.59", "Ta4 1.91 1.44 -2.13", "N5 0.31 -0.27 -2.16", "Ta6 -1.37 1.18 -1.99", "F 1.43 1.15 -0.09", "F 1.28 -1.24 -0.05", "Ta -1.45 -1.75 -2.13", "Ta 0.09 -0.21 -4.30", "N -2.98 -0.22 -1.73", "N 1.81 1.15 -4.28", "N 3.42 2.91 -1.60", "N -2.80 2.86 -1.84", "N 3.35 -0.23 -1.93", "N 0.24 2.89 -2.07", "Ta 1.89 -1.89 -2.10", "N -1.34 1.48 -4.29", "Ta 3.23 2.87 -4.15", "Ta -2.71 -0.22 -4.09", "Ta 4.80 1.38 -2.19", "Ta 1.89 4.32 -2.17", "N 1.79 -1.62 -4.25", "Ta -4.34 1.35 -2.20", "Ta 0.37 2.84 -4.27", "N 0.23 -3.36 -2.07", "Ta 3.49 -0.24 -4.20", "N -2.86 -3.37 -1.84", "N -1.31 -1.95 -4.30", "Ta -3.01 2.86 -4.18", "N 3.38 -3.37 -1.45", "Ta -1.44 4.53 -2.15"]}, "run_times": ["the ground state of a slab in VASP, in PBEsol and then RPBE and then r²SCAN (101 atoms): 1,775 s on 16 vCPUs (Intel Xeon).", "a core hole of a slab in VASP, in PBEsol and then RPBE and then r²SCAN, 6 runs (101 atoms): 1,573 to 3,472 s each on 16 vCPUs (AMD EPYC, Intel Xeon)."]}